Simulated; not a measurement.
{"formula": "C28H22Cl2N2", "space_group": "P-1", "property": "Bader charges", "method": {"name": "r²SCAN+rVV10, with Bader's analysis of the density", "program": "our DFT code", "known_error": "In our tests on over 100 crystals, our DFT code's and VASP's mean charges of an element differed by 0.01 e in the median, and by about 0.3 e at most, in perchlorates, where our DFT code's match a calculation with all the electrons."}, "notes": ["Sites are numbered by element in the order of the structure's list, and are given only where an element's atoms differ by 0.05 e or more.", "A Bader charge is not an oxidation state: in a salt it's usually smaller, and in an alloy it also counts how the atoms share the space.", "Our own script averages the atoms' charges, and gives any maximum of the density on a bond between two like atoms of a non-metal or metalloid to those atoms."], "caution": "The crystal's structure or ground state is in some doubt; see the notes after the results.", "values": {"mean_charges_e": {"C": 0.05, "H": 0.13, "N": -1.38, "Cl": -0.77}, "charges_of_unlike_sites_e": {"C1": -0.05, "C2": -0.02, "C3": 0.47, "C4": -0.06, "C5": 0.02, "C6": -0.02, "C7": 0.52, "C8": 0.0, "C9": -0.03, "C10": -0.03, "C11": -0.03, "C12": 0.03, "C13": -0.03, "C14": -0.03, "H1": 0.05, "H2": 0.11, "H3": 0.52, "H4": 0.15, "H5": 0.18, "H6": 0.1, "H7": 0.05, "H8": 0.04, "H9": 0.05, "H10": 0.11, "H11": 0.07}, "mean_basin_volumes_Å3": {"C": 10.5, "H": 5.6, "N": 13.4, "Cl": 37.2}}, "structure": {"cell": {"a": 4.879, "b": 8.049, "c": 13.5, "alpha": 88.99, "beta": 89.2, "gamma": 80.73}, "sites": [["C", "2i", 0.0422, 0.363, 0.163], ["C", "2i", 0.0562, 0.8849, 0.9217], ["C", "2i", 0.0453, 0.2457, 0.5801], ["C", "2i", 0.0994, 0.7698, 0.8422], ["C", "2i", 0.1331, 0.6138, 0.3884], ["C", "2i", 0.1379, 0.1433, 0.0009], ["C", "2i", 0.1886, 0.9295, 0.3186], ["C", "2i", 0.191, 0.0284, 0.9219], ["C", "2i", 0.2408, 0.3871, 0.0895], ["C", "2i", 0.2869, 0.2801, 0.0114], ["C", "2i", 0.3407, 0.633, 0.3201], ["C", "2i", 0.3712, 0.7924, 0.282], ["C", "2i", 0.3889, 0.0475, 0.8422], ["C", "2i", 0.4207, 0.1913, 0.7941], ["H", "2i", 0.0092, 0.445, 0.2263], ["H", "2i", 0.1116, 0.4895, 0.4161], ["H", "2i", 0.1553, -0.0137, 0.598], ["H", "2i", 0.1946, 0.0591, 0.2976], ["H", "2i", 0.216, 0.247, 0.5276], ["H", "2i", 0.2403, 0.7892, 0.7818], ["H", "2i", 0.2846, 0.3077, 0.8121], ["H", "2i", 0.3629, 0.4875, 0.0963], ["H", "2i", 0.4495, 0.2944, 0.9585], ["H", "2i", 0.4802, 0.5215, 0.2962], ["H", "2i", 0.4816, 0.0683, 0.1808], ["N", "2i", 0.0093, 0.0941, 0.6158], ["Cl", "2i", 0.4276, 0.7792, 0.6028]], "relaxed_in": "r²SCAN+rVV10", "starting_structure": "a measured one from the Crystallography Open Database"}, "ground_state": {"method": "r²SCAN+rVV10", "program": "our DFT code", "energy_above_hull_meV_per_atom": 204, "magnetic_order": "none"}, "notes_on_the_results": {"notes": ["The remaining notes are on the crystal's structure and ground state.", "Its volume ends 5% smaller than in the measured structure from which it began. The calculation leaves out thermal and zero-point expansion.", "In our tests on crystals of molecules, so narrow a gap in r²SCAN+rVV10 was typically 25 to 40% narrower than HSE06's, which may itself be too narrow."]}, "run_times": {"this_property": ["Our DFT code, r²SCAN+rVV10 single point with Bader charges (54 atoms, 80 k-points): 26 s on 16 vCPUs (AMD EPYC)."]}}